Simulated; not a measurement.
{"material": "amorphous In₅₂Sn₂₈Zn₂₀ oxide", "family": "amorphous oxide semiconductors", "design": {"base": "In", "second": "Sn", "second_percent": 28, "third": "Zn", "third_percent": 20, "fourth": null, "fourth_percent": 0}, "nominal_atomic_percent": {"In": 20.47, "O": 60.63, "Sn": 11.02, "Zn": 7.87}, "method": "One cell of this glass, which learned potentials quenched from the melt and DFT then relaxed. One cell's values scatter about the glass's. Springs kept the hot anions from pairing. So fast a quench leaves more disorder than a real glass has, and the composition may really crystallise or unmix. VASP then calculated the cells in r²SCAN+rVV10 at one k-point, without spin. A cell counts as relaxed if no force is over 0.15 eV/Å. A learned potential proposes how the ions follow a strain or a field, and directions in which it slides are pinned. That can leave one cell's modulus a fifth too high. The moduli are Voigt's averages, an upper bound. Neighbours are counted within 1.32 times the cation's usual distance to its three nearest anions, and their means are over the cations. The mean bond length averages each kind of bond's median. The formation energy is from the elements' crystals and molecules, whose runs had their own cutoff and k-meshes, with no correction. The electrons' responses are plain r²SCAN's. ε∞ is from our DFT code, by perturbation theory on a 3×3×3 mesh, with the cells as VASP had relaxed them. The ions' part of κ is VASP's, with Born charges from a finite field at one k-point. The spectrum is VASP's, of independent electrons on a 3×3×3 mesh, with the empty bands raised by HSE06's shift. Tauc's line is fitted where α is 30,000 to 200,000 per cm, and no gap is given where it ends well below the cells' lowest transitions. The index is at 633 nm, from our DFT code's ε∞, with that spectrum's dispersion.", "check_against_measurements": {"summary": "Against measurements on dense films and bulk glasses of oxides and oxynitrides, this method's mean error, and its root-mean-square error in a change, were: density 1% low and 5% (45 cases); Young's modulus 18% low and 21% (29 cases); index 1% high and 3% (34 cases); dielectric constant κ 3% low and 37% (76 cases); Tauc gap 13% low and 23% (31 cases, and 1 with no value). Over amorphous materials of all sorts, they were 1% high and 2% for 50 bond lengths, and 1% high and 13% for 53 coordination numbers. No formation energy or thermal conductivity was compared. Those cases had ε∞ from VASP's finite field at one k-point, so the index and κ with our DFT code's ε∞ haven't been compared with measurements.", "properties": {"density": {"bar": "met", "least_change_taken_as_resolved": "12%"}, "Young's modulus": {"bar": "missed, with an error in a change of 21% (23% among films), against a bar of 11% and 64% for predicting no change", "least_change_taken_as_resolved": "26%"}, "refractive index": {"bar": "missed, with an error in a change of 4.1% among films, against a bar of 3.5% and 19% for predicting no change", "least_change_taken_as_resolved": "7%"}, "dielectric constant κ": {"bar": "missed, with an error in a change of 37% (45% among films), against a bar of 15% and 90% for predicting no change", "least_change_taken_as_resolved": "57%"}, "mean bond length": {"bar": "missed, with an error in a change of 2.7% among films, against a bar of 2% and 22% for predicting no change", "least_change_taken_as_resolved": "4%"}, "mean coordination number": {"bar": "missed, with an error in a change of 13% (15% among films), against a bar of 10% and 69% for predicting no change", "least_change_taken_as_resolved": "17%"}}}, "atoms_in_the_cell": {"In": 20, "O": 60, "Sn": 11, "Zn": 8}, "density_g_per_cm3": 6.527, "youngs_modulus_gpa": 111.01, "mean_coordination": 5.487, "mean_bond_length_angstrom": 2.106, "formation_energy_ev_per_atom": -1.746, "static_dielectric_constant": 14.361, "refractive_index": 2.142, "bulk_modulus_gpa": 100.773, "shear_modulus_gpa": 42.164, "electronic_dielectric_constant": 4.33, "hse06_gap_between_levels_at_gamma_ev": 2.167, "failures": [], "structure_from_the_learned_potential": {"cubic_cell_side_angstrom": 10.916, "positions_angstrom": {"In": [[3.55, 2.698, 1.249], [5.073, 1.173, 6.609], [3.548, 10.555, 3.114], [10.237, 7.447, 8.035], [0.455, 0.73, 2.628], [5.46, 5.939, 5.966], [10.625, 0.105, 8.437], [3.585, 7.663, 10.538], [8.417, 0.474, 5.263], [10.607, 4.233, 6.803], [5.526, 8.95, 5.014], [3.461, 9.721, 7.432], [1.3, 5.109, 10.097], [2.611, 4.247, 4.113], [2.218, 7.394, 2.314], [8.288, 7.54, 5.32], [1.964, 1.592, 5.643], [8.479, 4.154, 4.277], [8.66, 1.239, 0.701], [2.63, 4.985, 7.348]], "O": [[7.599, 8.949, 9.249], [9.111, 0.654, 9.703], [3.241, 5.902, 9.387], [8.973, 6.554, 9.409], [4.283, 3.896, 2.865], [4.322, 10.607, 5.214], [1.495, 3.663, 5.96], [3.303, 5.785, 5.433], [9.948, 10.558, 4.072], [0.416, 0.395, 6.501], [9.597, 5.619, 5.509], [3.238, 9.349, 9.466], [7.739, 3.024, 0.029], [1.3, 7.031, 0.165], [4.273, 9.815, 1.133], [1.291, 0.559, 9.794], [6.461, 1.943, 8.113], [1.85, 8.803, 6.524], [10.195, 10.305, 1.387], [4.926, 1.213, 2.485], [4.547, 7.986, 6.667], [9.292, 3.655, 8.298], [3.998, 6.745, 1.395], [6.615, 1.552, 5.225], [1.036, 7.968, 4.075], [6.603, 0.516, 10.571], [0.661, 5.866, 7.902], [7.09, 7.002, 6.869], [10.407, 4.521, 0.074], [2.356, 0.907, 1.674], [9.201, 7.688, 3.505], [6.736, 4.266, 5.608], [1.905, 3.838, 0.779], [5.083, 3.876, 10.906], [3.125, 0.957, 7.404], [1.256, 2.74, 3.435], [6.813, 8.493, 1.519], [5.641, 7.173, 9.734], [3.949, 2.535, 5.216], [7.06, 3.386, 2.953], [6.164, 7.012, 4.237], [9.929, 8.501, 6.313], [3.796, 8.443, 3.627], [9.043, 2.749, 5.799], [6.998, 4.608, 8.758], [7.379, 5.684, 0.416], [5.71, 10.265, 7.693], [7.692, 0.126, 2.22], [10.107, 2.163, 1.853], [3.868, 1.53, 10.352], [7.479, 9.523, 4.607], [4.689, 4.666, 7.534], [1.719, 10.894, 4.208], [1.373, 5.539, 2.96], [1.702, 3.611, 8.646], [8.661, 0.051, 7.249], [9.269, 8.025, 0.859], [1.769, 9.27, 1.198], [10.85, 9.04, 9.206], [9.71, 4.883, 2.846]], "Sn": [[0.25, 3.886, 1.942], [0.43, 9.57, 5.291], [7.574, 3.363, 7.214], [8.66, 4.619, 10.048], [5.494, 2.558, 3.855], [5.192, 5.214, 9.403], [0.086, 8.742, 0.239], [8.644, 9.301, 2.528], [7.606, 7.576, 10.71], [2.825, 10.726, 0.008], [7.391, 10.904, 8.791]], "Zn": [[2.756, 7.651, 5.241], [6.169, 8.239, 8.018], [2.438, 1.954, 9.022], [5.849, 2.22, 10.103], [10.637, 6.385, 3.836], [5.423, 7.41, 2.468], [6.022, 10.553, 1.296], [6.621, 4.169, 1.302]]}}, "structure_relaxed_by_dft": {"cubic_cell_side_angstrom": 10.896, "positions_angstrom": {"In": [[3.545, 2.697, 1.243], [5.063, 1.169, 6.6], [3.539, 10.536, 3.109], [10.211, 7.43, 8.009], [0.452, 0.73, 2.621], [5.453, 5.927, 5.961], [10.603, 0.106, 8.419], [3.58, 7.647, 10.52], [8.405, 0.475, 5.245], [10.585, 4.223, 6.789], [5.513, 8.93, 5.005], [3.451, 9.698, 7.423], [1.294, 5.103, 10.076], [2.611, 4.24, 4.105], [2.218, 7.381, 2.311], [8.268, 7.531, 5.305], [1.961, 1.589, 5.633], [8.458, 4.153, 4.268], [8.64, 1.239, 0.702], [2.625, 4.976, 7.333]], "O": [[7.6, 8.937, 9.245], [9.101, 0.668, 9.684], [3.233, 5.892, 9.362], [8.956, 6.539, 9.394], [4.284, 3.897, 2.857], [4.307, 10.59, 5.205], [1.493, 3.662, 5.942], [3.305, 5.774, 5.418], [9.93, 10.535, 4.053], [0.406, 0.401, 6.484], [9.572, 5.619, 5.501], [3.227, 9.328, 9.451], [7.721, 3.019, 0.026], [1.302, 7.028, 0.163], [4.264, 9.785, 1.134], [1.289, 0.547, 9.777], [6.451, 1.934, 8.103], [1.838, 8.783, 6.523], [10.171, 10.293, 1.368], [4.918, 1.211, 2.48], [4.537, 7.958, 6.653], [9.28, 3.638, 8.29], [3.993, 6.719, 1.393], [6.602, 1.541, 5.217], [1.035, 7.964, 4.061], [6.593, 0.507, 10.558], [0.662, 5.857, 7.878], [7.087, 6.987, 6.868], [10.385, 4.53, 0.081], [2.352, 0.912, 1.673], [9.192, 7.677, 3.495], [6.722, 4.255, 5.598], [1.899, 3.828, 0.772], [5.061, 3.871, 10.888], [3.114, 0.949, 7.388], [1.252, 2.734, 3.428], [6.81, 8.487, 1.519], [5.638, 7.161, 9.72], [3.943, 2.54, 5.21], [7.061, 3.362, 2.945], [6.171, 6.981, 4.231], [9.9, 8.501, 6.296], [3.8, 8.425, 3.621], [9.037, 2.742, 5.781], [6.985, 4.605, 8.733], [7.357, 5.673, 0.421], [5.697, 10.24, 7.688], [7.679, 0.14, 2.236], [10.087, 2.164, 1.846], [3.864, 1.52, 10.327], [7.459, 9.508, 4.6], [4.68, 4.632, 7.518], [1.719, 10.87, 4.201], [1.374, 5.529, 2.953], [1.682, 3.603, 8.629], [8.638, 0.058, 7.229], [9.263, 7.995, 0.864], [1.761, 9.267, 1.211], [10.82, 9.022, 9.183], [9.686, 4.879, 2.84]], "Sn": [[0.245, 3.884, 1.937], [0.431, 9.556, 5.281], [7.564, 3.352, 7.202], [8.641, 4.609, 10.03], [5.487, 2.555, 3.85], [5.181, 5.203, 9.385], [0.086, 8.731, 0.233], [8.628, 9.289, 2.524], [7.597, 7.56, 10.698], [2.822, 10.708, 0.01], [7.382, 10.884, 8.777]], "Zn": [[2.744, 7.632, 5.232], [6.163, 8.226, 8.012], [2.431, 1.952, 8.997], [5.841, 2.217, 10.091], [10.624, 6.377, 3.823], [5.418, 7.398, 2.466], [6.014, 10.528, 1.299], [6.601, 4.16, 1.309]]}}, "run_times": ["r²SCAN response to a field in our DFT code, 4 runs (97 to 99 atoms): 27 to 30 s each on one H100."]}